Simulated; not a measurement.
{"formula": "Sc5MgSb6", "space_group": "C2/m", "property": "electric field gradients and quadrupole couplings", "method": {"name": "r²SCAN+rVV10", "program": "dft", "known_error": "In our tests on 74 crystals, 83 quadrupole couplings of various elements lay typically 10% from the measured ones, and within 25% four times in five, though small ones can be far off."}, "notes": ["The gradients are for atoms at rest. Vzz is the tensor's principal value of largest size. A coupling is the size of eQVzz/h, for the isotope's tabulated quadrupole moment Q (Stone, IAEA, INDC(NDS)-0833, 2021). A site's number counts its element's sites in the structure's order.", "Spin–orbit coupling is left out, which can move the gradients at and beside Sb. In our tests it moved some heavy elements' by next to nothing, and Bi's in Bi₂Se₃ by over half."], "caution": "Some of these results are doubtful; see the notes after them.", "values": {"sites": {"Sc1": {"Vzz_1e21_V_per_m2": -0.65, "asymmetry": 0.23, "isotope": "45Sc", "quadrupole_coupling_size_MHz": 3.47, "highest_NQR_line_MHz": 0.739}, "Sc2": {"Vzz_1e21_V_per_m2": 0.37, "asymmetry": 0.18, "isotope": "45Sc", "quadrupole_coupling_size_MHz": 1.94, "highest_NQR_line_MHz": 0.415}, "Sc3": {"Vzz_1e21_V_per_m2": 0.04}, "Mg": {"Vzz_1e21_V_per_m2": 0.04}, "Sb1": {"Vzz_1e21_V_per_m2": -1.4, "asymmetry": 0.58, "Vzz_axis": "along b", "isotope": "121Sb", "quadrupole_coupling_size_MHz": 18.4, "highest_NQR_line_MHz": 5.21}, "Sb2": {"Vzz_1e21_V_per_m2": 1.45, "asymmetry": 0.44, "Vzz_axis": "along its bonds to Mg and Sc", "isotope": "121Sb", "quadrupole_coupling_size_MHz": 19.1, "highest_NQR_line_MHz": 5.52}}}, "structure": {"cell": {"a": 7.2, "b": 12.47, "c": 7.196, "beta": 109.53}, "sites": [["Sc", "2a", 0, 0, 0], ["Sc", "4g", 0, 0.3342, 0], ["Sc", "4h", 0, 0.1671, 0.5], ["Mg", "2d", 0, 0.5, 0.5], ["Sb", "4i", 0.2474, 0, 0.7515], ["Sb", "8j", 0.248, 0.168, 0.249]], "relaxed_in": "r²SCAN+rVV10", "starting_structure": "a calculated one from the Alexandria database"}, "ground_state": {"method": "r²SCAN+rVV10", "program": "dft", "energy_above_hull_meV_per_atom": 48, "magnetic_order": "none"}, "notes_on_the_results": {"notes": ["At Sb1, a coarser mesh of k-points changes the gradient by 7%.", "At Sb2, a coarser mesh of k-points changes the gradient by 7%.", "By Löwdin's projections, Sb1's p orbital along the axis of Vzz holds 1.37 electrons, and the two across it 1.39 each on average; Sb2's p orbital along the axis of Vzz holds 1.42 electrons, and the two across it 1.37 each on average. These counts move charge from anions to cations, so they compare only between sites with like neighbours, and to about 0.03 electron. In our tests an imbalance of under 0.2 electron followed the gradient poorly.", "At Sc1, Sc2, Sc3 and Mg, a coarser mesh of k-points may change the gradient by up to a quarter, or by 0.04 × 10²¹ V/m² where it is small.", "At Sc3 the asymmetry comes out as 0.75, and 45Sc's coupling and highest NQR line as 0.212 and 0.043 MHz. Only Vzz is given as a value, and it shows only that the gradient is near zero, since in a metal so small a one may be mostly the k-mesh's noise.", "At Mg the asymmetry comes out as 0.11, and 25Mg's coupling and highest NQR line as 0.184 and 0.055 MHz. Only Vzz is given as a value, and it shows only that the gradient is near zero, since in a metal so small a one may be mostly the k-mesh's noise."]}, "run_times": {"this_property": ["r²SCAN+rVV10 single point with electric field gradients, 2 runs (12 atoms): 16 s (288 k-points) and 31 s (600 k-points) on 16 vCPUs (AMD EPYC).", "r²SCAN+rVV10 single point (12 atoms, 288 k-points): 31 s on 16 vCPUs (AMD EPYC).", "Together these used 21 vCPU-minutes."]}}